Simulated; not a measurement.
{"formula": "NaCdSbS3", "space_group": "C2/c", "property": "band gap", "method": {"name": "HSE06, without phonons or spin–orbit coupling, but for the values that name the coupling", "program": "dft", "known_error": "In our tests on 150 semiconductors to which it gave 1 to 4 eV, HSE06 missed the measured gap by 0.3 eV on average, and was up to about 1 eV too narrow in ionic ones."}, "notes": ["HSE06's band edges were sought on its k-mesh, at points where the ground state's bands lie at or near their edges, and where its own levels pointed to a narrower gap. So a place that symmetry doesn't fix is usually taken from those bands, and is only rough.", "The change that spin–orbit coupling makes to the gap is from HSE06 made self-consistent with it.", "Coordinates of k are in the reciprocal axes of the conventional cell."], "values": {"band_gap_eV": 2.38, "gap_type": "indirect", "valence_top_at": "near k = (0, 0.9, 0)", "conduction_bottom_at": "Γ", "least_direct_gap_eV": 2.62, "least_direct_gap_at": "near k = (0.97, 0, −0.77)", "band_gap_with_spin_orbit_eV": 2.38, "least_direct_gap_with_spin_orbit_eV": 2.55}, "structure": {"cell": {"a": 8.21, "b": 8.263, "c": 17.132, "beta": 103.1}, "sites": [["Na", "8f", 0.1621, 0.1498, 0.0792], ["Cd", "4e", 0, 0.3789, 0.25], ["Cd", "4e", 0, 0.8721, 0.25], ["Sb", "8f", 0.1791, 0.3761, 0.5949], ["S", "8f", 0.0492, 0.4354, 0.4009], ["S", "8f", 0.0974, 0.0743, 0.9032], ["S", "8f", 0.2493, 0.3317, 0.742]], "relaxed_in": "r²SCAN", "starting_structure": "a calculated one from the Materials Project"}, "ground_state": {"method": "r²SCAN", "program": "dft", "energy_above_hull_meV_per_atom": 10, "band_gap_eV": 1.92, "band_gap_with_spin_orbit_eV": 1.92, "magnetic_order": "none"}, "run_times": {"this_property": ["HSE06 single point with band energies (24 atoms, 18 k-points, bands at 7 k-points): 41 s on 32 vCPUs (AMD EPYC).", "HSE06 single point with band energies (24 atoms, 9 k-points, bands at 2 k-points): 39 s on 16 vCPUs (AMD EPYC).", "HSE06+SOC single point with band energies (24 atoms, 9 k-points, bands at 2 k-points): 2.4 min on 32 vCPUs (AMD EPYC).", "Together these used 1.8 vCPU-hours."]}}